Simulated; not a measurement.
{"formula": "TlS", "space_group": "I4/mcm", "property": "relaxed structure and ground state", "method": {"name": "r²SCAN+D4", "program": "dft", "in_general": "The crystal is relaxed with density functional theory in a plane-wave PAW code, using r²SCAN+D4, with spin. That is r²SCAN, a meta-GGA functional, with the D4 correction for dispersion forces. DFT starts from a learned potential's guess (PET-MAD or PET-OMat) where that lies near the starting structure, and from the starting structure too where the guess goes far. A few collinear magnetic orders are tried wherever a moment survives, and the relaxation keeps the starting symmetry unless such an order lowers it. All this is at 0 K, for perfectly ordered crystals, without zero-point energy, spin–orbit coupling or a Hubbard U. D4 adds an attraction between pairs of atoms, whose strength goes by their elements, their numbers of neighbours and their estimated charges, and a term for triples. For many elements the pairs' strength can change abruptly with the number of neighbours, which put steps of up to 40 meV per atom in the energies of their measured crystals as we scaled the cells. Such steps turned up with Be, Na, Mg, K, Ca, Cr, Mn, Fe, Co, Ni, Rb, Sr, Tc, Ru, Pd, In, Sn, Cs, Ba, Eu, Re, Os, Tl and Pb, though seldom with some of them. Smaller ones, of up to about 7 meV per atom, also turned up with some of the other elements, most often Mo and W.", "caveats": ["Spin–orbit coupling, which is left out, may narrow or close this gap. In our tests on 202 insulators with thallium, pooled over methods from PBE and r²SCAN to hybrids and G₀W₀, it took 0.15 eV off the gap in the median, and up to 1.0."]}, "notes": ["The dispersion term of r²SCAN+D4 can change abruptly with an atom's number of neighbours. As we scaled measured crystals' cells, this put steps of up to 13 meV per atom in the energies of some with Tl. We didn't check this crystal or its elements' references for such a step. One could make its cell and energy wrong."], "values": {"volume_Å3_per_atom": 27.27, "density_g_per_cm3": 7.2, "formation_energy_eV_per_atom": -0.338, "band_gap_eV": 0.93, "least_direct_gap_eV": 1.38, "magnetic_order": "none"}, "structure": {"cell": {"a": 7.921, "c": 6.953}, "sites": [["Tl", "4a", 0, 0, 0.25], ["Tl", "4b", 0, 0.5, 0.25], ["S", "8h", 0.1696, 0.6696, 0]], "relaxed_in": "r²SCAN+D4", "starting_structure": "a measured one from the Crystallography Open Database", "before_relaxation": {"space_group": "I4/mcm", "cell": {"a": 7.786, "c": 6.8}, "sites": [["Tl", "4a", 0, 0, 0.25], ["Tl", "4b", 0, 0.5, 0.25], ["S", "8h", 0.179, 0.679, 0]]}}, "measured": ["Measured at an unlisted temperature: a = 7.786 Å and c = 6.800 Å (Hahn and Klingler, Zeitschrift für anorganische und allgemeine Chemie 260, 110, 1949; COD 1538054). The relaxed volume is 5.8% larger. In the measured cell, the relaxed fractional coordinates put every atom within 0.11 Å of its measured place."], "notes_on_the_results": {"notes": ["Relaxed TlS: space group I4/mcm, 8 atoms in the primitive cell, 27.27 Å³ per atom, 7.20 g/cm³", "Neighbours: Tl1 has 8 S at 3.42 Å and 2 Tl at 3.48 Å [TlS₈ square antiprism]. Tl2 has 4 S at 2.57 Å [TlS₄ tetrahedron, angles 95 to 117°]. S has 6 Tl (2 at 2.57 and 4 at 3.42 Å, the nearest two 85° apart).", "Formation energy: −0.338 eV per atom, from hcp Tl (space group P6_3/mmc) and orthorhombic S₈ (space group Fddd).", "Magnetism: no moments survive from a start with parallel spins.", "Band gap (r²SCAN+D4): 0.93 eV, indirect, from the zone-boundary point k = (1, 0, 0) to a point near k = (0.5, 0.5, 0.25). The least direct gap is 1.38 eV, at a point near k = (1, 0, 0.08). Spin–orbit coupling, which is left out, may narrow or close this gap. In our tests on 202 insulators with thallium, pooled over methods from PBE and r²SCAN to hybrids and G₀W₀, it took 0.15 eV off the gap in the median, and up to 1.0. Here k is in the reciprocal axes of the conventional cell."]}, "run_times": {"this_calculation": ["r²SCAN+D4 single point (8 atoms, 45 k-points, spin-polarised): 23 s on 4 vCPUs (Intel Xeon).", "r²SCAN+D4 relaxation, 2 runs (8 atoms): 44 s (45 k-points, 11 steps) and 58 s (192 k-points, 5 steps) on 4 vCPUs (Intel Xeon).", "r²SCAN+D4 single point with band energies, 3 runs (8 atoms, 45 k-points): from 6 s (bands at 11 k-points) to 12 s (bands at 37 k-points) on 4 vCPUs (Intel Xeon), summing to 26 s.", "Together these used 10 vCPU-minutes."]}}